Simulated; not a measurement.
{"formula": "VSbS4", "space_group": "C2/m", "property": "refractive index and optical absorption", "method": {"name": "r²SCAN+rVV10 by independent particles, moved to HSE06's gap, without excitons, local fields, phonons or spin–orbit coupling", "program": "dft", "known_error": "We have no test on magnets, and in our tests on 54 other crystals with direct gaps over 1.2 eV, it missed the refractive index measured below the gap by 3% on average."}, "notes": ["HSE06 can open a false gap in a magnetic chalcogenide, pnictide or intermetallic compound of V, Cr, Fe, Co or Ni that is really a metal, or make a real gap far too wide: in one of our tests three times the measured one.", "The onsets share the error of HSE06's gap. In our tests on 44 magnetic insulators of 3d metals, HSE06 missed the measured gap, mostly an edge of absorption, by 0.7 eV on average, and was usually too wide.", "The remaining notes are on the crystal's structure and ground state.", "Without a U, the gap in r²SCAN+rVV10 of a compound with moments on an open d shell can be several times too narrow.", "r²SCAN+rVV10 can choose the wrong magnetic order, or give one to a crystal that really has none."], "caution": "Some of these results are doubtful; see the notes after them.", "structure": {"cell": {"a": 13.086, "b": 3.503, "c": 6.252, "beta": 117.8}, "sites": [["V", "2a", 0, 0, 0], ["Sb", "2d", 0, 0.5, 0.5], ["S", "4i", 0.1236, 0, 0.8055], ["S", "4i", 0.3832, 0, 0.7258]], "relaxed_in": "r²SCAN+rVV10", "starting_structure": "a calculated one from the Alexandria database"}, "values": {"refractive_index_at_long_wavelengths": 3.43, "electronic_permittivity": 11.8, "refractive_index_at_589_nm": 3.24, "refractive_index_at_589_nm_by_polarisation": {"along c": 3.84, "at 31° from b": 3.16, "at 40° from a": 2.92}, "birefringence_at_long_wavelengths": 1.013, "birefringence_at_589_nm": 0.926, "abbe_number": null, "onset_of_direct_absorption_at_1_per_μm_eV": 1.35, "onset_above_band_gap_eV": 0.14, "onset_of_direct_absorption_at_10_per_μm_eV": 1.52, "efficiency_of_an_ideal_solar_cell_0.5_μm_thick_by_direct_absorption_percent": 29.3}, "ground_state": {"method": "r²SCAN+rVV10", "program": "dft", "energy_above_hull_meV_per_atom": 23, "magnetic_order": "antiferromagnetic"}, "notes_on_the_results": {"notes": ["Every transition is moved up by 0.61 eV, which makes the least direct gap 1.21 eV, as in HSE06. That is also its band gap.", "The transition across r²SCAN+rVV10's least direct gap is forbidden or nearly so: its Kane energy 2|p|²/m is under 0.01 eV. The first transition at that point whose mean Kane energy is 1 eV or more lies 0.42 eV higher.", "Some polarisation reaches 1 per μm at 1.28 eV, and at 1.47 eV all of them do, a spread of 0.19 eV. The first polarisation lies at 49° from a and the last at 21° from b, 84° apart.", "Up to 8 eV, the mean ε₂, smoothed by 0.1 eV, has peaks of 15 at 1.8 eV and 12 at 6.0 eV.", "Light of 589 nm lies above the direct gap, so the index there is the real part of a complex one, which we haven't tested and which can change fast with the wavelength. The mean index doesn't rise from 656 nm to 486, where it is 3.54 and 2.30, so it has no Abbe number.", "Sunlight (AM1.5G) offers 39.3 mA/cm² above the band gap of 1.21 eV, of which a film 500 nm thick on a mirror, with no reflection at its front, absorbs 34.8. With only the radiative loss of a perfect absorber with that gap, a film's efficiency would be 29.3%. That is as uncertain as the absorption near the edge.", "The shift exceeds the gap that it corrects, so the strength of the absorption near the edge is uncertain. Where that absorption is strong, the index is uncertain too, even at long wavelengths. In a magnet one shift for all transitions is crude, and those within an ion's own shell, which colour many such crystals, are missing. Local fields would lower the index and the absorption most for light polarised perpendicular to its layers. In our tests on four layered semiconductors, that index less the one within the layers was 0.2 to 0.6 too high, so a large birefringence may be half the real one, and a small one many times too small or of the wrong sign. If p, d or f levels of Sb form a band edge, spin–orbit coupling mixes them, which can brighten a weak or forbidden transition, though not one that parity forbids, and can shrink the spread between polarisations."]}, "run_times": {"this_property": ["HSE06 single point with band energies (12 atoms, 3×3×3 k-mesh, bands at 9 k-points, spin-polarised): 30 s on 16 vCPUs (AMD EPYC).", "r²SCAN+rVV10 single point with independent-particle optics (12 atoms, 180 k-points, 111 bands, k·p interpolation between the k-points, spin-polarised): 56 s on 16 vCPUs (AMD EPYC).", "r²SCAN+rVV10 single point with independent-particle optics (12 atoms, 180 k-points, 1 k-point for the optics, 28 empty bands, spin-polarised): 40 s on 16 vCPUs (AMD EPYC).", "Together these used 34 vCPU-minutes."]}}